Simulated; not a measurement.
{"formula": "ScPSe3S", "space_group": "P-1", "property": "point defect", "of": {"defect": "Eu on Sc's site"}, "method": {"name": "r²SCAN+rVV10 supercell at one k-point, searched from several starting structures in PBEsol, corrected for its size, and set against HSE06's band edges", "program": "VASP 6.6.1, with our DFT code for the band edges and the permittivity, and pydefect 0.10.1 for the correction", "known_error": "Levels of a 4f shell weren't checked against measurement, but in r²SCAN Eu's lay 1.1 and 2.9 eV nearer the valence band, in two crystals, than an empirical model of spectra puts them; formation energies were 0.5 eV off for Schottky and Frenkel pairs, nearly all in halides, and a like calculation of neutral oxygen vacancies was 0.8 eV off."}, "notes": ["Charges from +4 to −2 were calculated, in a supercell of 48 atoms whose images lie 10.5 Å apart. There, at one mean-value k-point, away from Γ, VASP relaxed 29 defect structures with PBEsol, and then, with r²SCAN+rVV10, the best at each charge that the defect held. A relaxation stops, often at its first step in the second functional, once it is predicted to gain under 4 meV more in the first or 8 meV in the second, and that gain is counted. One that runs out of steps may have up to 50 meV left. The size correction (after Kumagai and Oba) uses a static permittivity of 5.7 to 13.4 by axis.", "Each charge's spin was set by Hund's rule. An electron that might trap itself beside it wasn't sought. Only the nearest neighbours are listed, so longer bonds may be left out.", "The remaining notes are on the crystal's structure and ground state.", "The gap in r²SCAN+rVV10 is typically 20 to 30% too narrow, by our tests."], "caution": "Some of these results are doubtful; see the notes after them.", "structure": {"cell": {"a": 6.499, "b": 6.728, "c": 6.955, "alpha": 84.63, "beta": 89.45, "gamma": 78.54}, "sites": [["Sc", "2i", 0.2114, 0.1869, 0.0653], ["P", "2i", 0.3133, 0.7764, 0.8094], ["Se", "2i", 0.0642, 0.0531, 0.7401], ["Se", "2i", 0.119, 0.5439, 0.787], ["Se", "2i", 0.4127, 0.2636, 0.374], ["S", "2i", 0.4138, 0.7886, 0.0874]], "relaxed_in": "r²SCAN+rVV10", "starting_structure": "a calculated one from the Open Quantum Materials Database"}, "values": {"stable_charges": null, "transition_levels": null, "formation_energy_with_fermi_level_at_valence_band_top_eV": null, "formation_energy_with_fermi_level_in_mid_gap_eV": null}, "ground_state": {"method": "r²SCAN+rVV10", "program": "our DFT code", "energy_above_hull_meV_per_atom": 5, "magnetic_order": "none"}, "notes_on_the_results": {"notes": ["The band edges are HSE06's, by our DFT code, 2.0 eV apart. Aligned by the mean electrostatic potential, HSE06's valence-band top lies 0.27 eV below r²SCAN+rVV10's, and its conduction-band bottom 0.31 eV above r²SCAN+rVV10's, whose gap is 1.42 eV with the supercell's settings. Unless it is said below, a deep level stays put while those edges move, so its depth changes by that edge's shift.", "The defect's levels aren't settled, since at a charge of +4 the whole cell rearranged. Started from the same rearrangement, the perfect supercell gains nothing that matters in PBEsol, so the rearrangement is the defect's own, and reaches too far for this cell.", "The study goes on without counting those runs of the defect, so none of the numbers below is settled. As the Fermi level rises through the gap, the defect's charge goes from +3 to 0, then −1. (+3/0) lies 0.09 eV above the valence-band top and 1.92 eV below the conduction-band bottom. It takes more than one electron at once (negative U), and there the charge +2 lies 0.68 eV higher and +1 lies 0.20 eV higher. (0/−1) lies 1.23 eV above the valence-band top and 0.78 eV below the conduction-band bottom.", "At a charge of 0, with six unpaired electrons and 94% of the atoms' spin on one Eu, it has 2 S at 2.82 to 2.87 Å, 5 Se at 2.86 to 3.03 Å and 1 P at 3.38 Å, where Sc had 5 Se at 2.67 to 2.91 Å, 2 S at 2.68 to 2.73 Å and 1 P at 3.28 Å. At a charge of −1, with seven unpaired electrons and 97% of the atoms' spin on one Eu, it has 2 S at 2.88 to 2.96 Å, 5 Se at 2.91 to 3.09 Å and 2 P at 3.39 to 3.49 Å, where Sc had 5 Se at 2.67 to 2.91 Å, 2 S at 2.68 to 2.73 Å and 2 P at 3.28 to 3.48 Å. At a charge of +3, with seven unpaired electrons and 89% of the atoms' spin on one Eu, it has 2 S at 2.82 to 2.96 Å and 5 Se at 2.96 to 3.15 Å, where Sc had 5 Se at 2.67 to 2.91 Å and 2 S at 2.68 to 2.73 Å, and 2 Se atoms have moved 0.7 to 0.8 Å off their sites, and two Se have formed a bond of 2.41 Å.", "Formation energy, not settled: 0.80 eV with the Fermi level in mid-gap (0.54 eV at the valence-band top and 0.02 eV at the conduction-band bottom), under the conditions of growth that favour the defect most, with chemical potentials, counted from the elements at 0 K, of −5.38 eV for Eu and −4.98 eV for Sc, in equilibrium with solid ScPSe₄ (structure by analogy), solid P₂Se₇ (structure by analogy), solid P₂Se₃ (structure by analogy) and solid EuPSe₃ from the Materials Project. These energies put the crystal 5 meV per atom above its competing phases of other formulas, which is within the functional's error, so it is taken as level with them, which narrows the chemical potentials' range or fixes them.", "At a charge of −1 the defect can capture a hole from the valence-band top, which frees 1.23 eV. Its luminescence isn't settled, since its levels aren't, so these numbers are only for information. The atoms then move, by 2.9 amu^½ Å in mass-weighted distance, and give 0.14 eV to phonons, so the emission peaks at 1.09 eV. Of that relaxation, 0.07 eV is the correction for the cell's size, mostly for the ions' polarisation beyond it. The motion and its forces are only those within the cell. They relax too little within the cell for the phonons' energy to be told from noise, but by a classical estimate the band is 0.20 eV wide at half its height at 300 K. As it came, that energy is 29 meV, for a Huang–Rhys factor of 4.7, which is only for information. The two states' parabolas cross 2.2 eV up, which is the classical barrier to capture without light. Any error in HSE06's gap passes into these energies.", "At a charge of +4 and +3 at least one starting structure didn't settle, or rearranged the whole cell, and is left out. Where Eu has a partly filled d or f shell, its levels are less sure, since r²SCAN misplaces such a shell. At a charge of +2 a state with six unpaired electrons lay lowest in PBEsol, but had some of its charge in a band. So the one that was kept, with four unpaired electrons, may be an excited state, and that charge more stable than it seems. Spin–orbit coupling is left out, though it is strong in the f shell of Eu. That near the valence-band top, and at so high a charge, (+3/0) may not lie in the gap at all, given the error of the correction for the cell's size.", "These further numbers aren't settled. Another state at a charge of +4 isn't counted, since the whole cell rearranged. If it is counted, then by r²SCAN+rVV10's own states, at +4, +3, +2, +1, 0, −1 and −2, the uncounted state at a charge of +4 misses being stable by 0.49 eV."]}, "run_times": {"this_property": ["Our DFT code, r²SCAN single point (12 atoms, 36 k-points): 13 s on 4 vCPUs (AMD EPYC).", "Our DFT code, r²SCAN single point (12 atoms, 144 k-points): 13 s on 16 vCPUs (AMD EPYC).", "Our DFT code, r²SCAN single point with band energies (12 atoms, 36 k-points, bands at 101 k-points): 11 s on 16 vCPUs (AMD EPYC).", "Our DFT code, r²SCAN single point with band energies (12 atoms, 36 k-points, bands at 22 k-points): 18 s on 4 vCPUs (AMD EPYC).", "Our DFT code, HSE06 single point with band energies (12 atoms, 60 k-points, bands at 2 k-points): 2.8 min on 32 vCPUs (Intel Xeon).", "Our DFT code, r²SCAN single point with band energies (12 atoms, 72 k-points, bands at 4 k-points): 15 s on 4 vCPUs (AMD EPYC).", "Our DFT code, r²SCAN DFPT Γ-point phonons, permittivity and Born charges with their ground state (12 atoms, 60 k-points, further k-points of its own for the field's response): 69 s on 16 vCPUs (AMD EPYC).", "pydefect, finite-size charge corrections, 36 runs: 2 to 3 s each on 4 vCPUs (AMD EPYC), summing to 83 s.", "Its runs, timed or not, include those on the perfect crystal, and any on an element, but not those behind its hull of competing phases."]}}